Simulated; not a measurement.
{"formula": "LiGdSe2", "space_group": "R-3m", "property": "infrared spectrum", "method": {"name": "r²SCAN, from the harmonic vibrations at Γ and the Born charges, with those charges from Berry phases, and with the electronic permittivity in PBEsol", "program": "dft", "known_error": "In our tests of r²SCAN on 200 measured infrared and Raman lines of 41 crystals, half of the frequencies were within 1.6% and nine in ten within 7%, soft ones worst, but no intensity was compared with a measurement; none of those tests was on a magnet."}, "notes": ["By symmetry, the optical modes are A1g + Eg, seen in Raman spectra alone; and 2A2u + 2Eu, seen in infrared spectra alone.", "Only a few kinds of bond are examined in naming a mode's motion, so it may also stretch others.", "The magnetic order has less symmetry than the atoms, and the modes are averaged over its domains, so any splitting that it causes is left out.", "The lines are at their harmonic, transverse frequencies. Stability away from Γ wasn't calculated. Intensities are areas, averaged over directions and for a mole of the formula as it's written. A relative one has the largest as 100, and is null where symmetry forbids the line. Brackets give the direction of the field that is absorbed. Only the main shares of the kinetic energy are given.", "The remaining notes are on the crystal's structure and ground state.", "The gap in r²SCAN is typically 20 to 30% too narrow, by our tests.", "r²SCAN can choose the wrong magnetic order, or give one to a crystal that really has none."], "caution": "Some of these results are doubtful; see the notes after them.", "values": {"infrared_active_lines": 4, "strongest_line_cm-1": 144, "its_intensity_km_per_mol": 927, "total_intensity_km_per_mol": 1619, "highest_polar_longitudinal_frequency_cm-1": 297, "lines": [{"frequency_cm-1": 117, "symmetry": "Eu (⊥ c)", "relative_intensity": 14, "raman_active": false, "kinetic_energy": "Gd 45%, Se 33%, Li 21%", "motion": "stretches Gd–Se"}, {"frequency_cm-1": 127, "symmetry": "Eg", "relative_intensity": null, "raman_active": true, "kinetic_energy": "Se 100%"}, {"frequency_cm-1": 141, "symmetry": "A2u (∥ c)", "relative_intensity": 42, "raman_active": false, "kinetic_energy": "Se 45%, Gd 33%, Li 21%", "motion": "stretches Gd–Se"}, {"frequency_cm-1": 144, "symmetry": "Eu (⊥ c)", "relative_intensity": 100, "raman_active": false, "kinetic_energy": "Li 77%, Se 18%"}, {"frequency_cm-1": 167, "symmetry": "A1g", "relative_intensity": null, "raman_active": true, "kinetic_energy": "Se 100%"}, {"frequency_cm-1": 245, "symmetry": "A2u (∥ c)", "relative_intensity": 19, "raman_active": false, "kinetic_energy": "Li 76%, Gd 18%"}]}, "structure": {"cell": {"a": 4.107, "c": 19.494}, "sites": [["Li", "3a", 0, 0, 0], ["Gd", "3b", 0, 0, 0.5], ["Se", "6c", 0, 0, 0.2511]], "relaxed_in": "r²SCAN", "starting_structure": "a calculated one from the Materials Project"}, "ground_state": {"method": "r²SCAN", "program": "dft", "energy_above_hull_meV_per_atom": 0, "magnetic_order": "antiferromagnetic"}, "notes_on_the_results": {"notes": ["Those differ slightly, which adds to the error of any difference between the runs, and can by itself fail a check.", "HSE06 gave no electronic permittivity. The response to a field didn't converge with the k-points of our usual mesh, and no finer one was run. So PBEsol stood in for HSE06. In our tests PBEsol+U's value was 8 to 34% above HSE06's in seven magnets, and 81% in one with a narrow gap, so it doesn't compare well with another crystal's in HSE06.", "The Born charges, as means over directions and each element's atoms, are 1.43 for Li, 3.62 for Gd and −2.52 for Se. A line's dipole needn't follow from the mean Born charges, since their principal values run from 2.32 to 4.27 for Gd.", "The remaining notes are on the crystal's structure and ground state.", "Learned potentials relaxed some other structures of this formula and put them higher, and DFT didn't calculate them, so one may still be lower."]}, "run_times": {"this_property": ["r²SCAN finite-difference Γ-point phonons with their ground state (16 atoms, 48 k-points, spin-polarised): 4.1 min on 16 vCPUs (AMD EPYC).", "r²SCAN single point with Berry-phase polarisation, 13 runs (16 atoms, 4×4×4 k-mesh, spin-polarised): 16 to 48 s each on 16 vCPUs (AMD EPYC), summing to 7.1 min.", "HSE06 single point (16 atoms, 16 k-points, spin-polarised): 36 s on 16 vCPUs (AMD EPYC).", "HSE06 DFPT permittivity and Born charges with their ground state (16 atoms, 16 k-points, spin-polarised): 25 min on 32 vCPUs (Intel Xeon).", "PBEsol single point (16 atoms, 30 k-points, spin-polarised): 13 s on 4 vCPUs (AMD EPYC).", "PBEsol single point (16 atoms, 120 k-points, spin-polarised): 14 s on 16 vCPUs (AMD EPYC).", "PBEsol single point with band energies, 5 runs (16 atoms, 120 k-points, spin-polarised): from 13 s (bands at 15 k-points) to 26 s (bands at 62 k-points) on 16 vCPUs (AMD EPYC), summing to 95 s.", "PBEsol DFPT permittivity and Born charges with their ground state (16 atoms, 16 k-points, spin-polarised): 1.9 min on 16 vCPUs (AMD EPYC).", "PBEsol DFPT permittivity and Born charges with their ground state (16 atoms, 72 k-points, further k-points of its own for the field's response, spin-polarised): 1.9 min on 16 vCPUs (AMD EPYC).", "Together these used 18 vCPU-hours."]}}